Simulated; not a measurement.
{"formula": "MgCdSe2", "space_group": "Pmc2_1", "property": "infrared spectrum", "method": {"name": "r²SCAN+rVV10, from the harmonic vibrations at Γ and the Born charges, with the response to a field in r²SCAN", "program": "dft", "known_error": "In our tests of r²SCAN on 200 measured infrared and Raman lines of 41 crystals, half of the frequencies were within 1.6% and nine in ten within 7%, soft ones worst, but no intensity was compared with a measurement."}, "notes": ["By symmetry, the optical modes are 4A2, seen in Raman spectra alone; and 7A1 + 3B1 + 7B2, seen in both Raman and infrared spectra.", "Only a few kinds of bond are examined in naming a mode's motion, so it may also stretch others.", "The lines are at their harmonic, transverse frequencies. Stability away from Γ wasn't calculated. Intensities are areas, averaged over directions and for a mole of the formula as it's written. A relative one has the largest as 100, and is null where symmetry forbids the line. Brackets give the direction of the field that is absorbed. Only the main shares of the kinetic energy are given.", "The remaining notes are on the crystal's structure and ground state.", "The gap in r²SCAN+rVV10 is typically 20 to 30% too narrow, by our tests."], "caution": "Some of these results are doubtful; see the notes after them.", "structure": {"cell": {"a": 4.265, "b": 7.364, "c": 6.928}, "sites": [["Mg", "2a", 0, 0.1665, 0], ["Cd", "2b", 0.5, 0.3317, 0.4983], ["Se", "2a", 0, 0.1594, 0.6297], ["Se", "2b", 0.5, 0.3269, 0.1157]], "relaxed_in": "r²SCAN+rVV10", "starting_structure": "a calculated one from the Alexandria database"}, "values": {"infrared_active_lines": 17, "strongest_line_cm-1": 281, "its_intensity_km_per_mol": 181, "total_intensity_km_per_mol": 873, "highest_polar_longitudinal_frequency_cm-1": 325, "lines": [{"frequency_cm-1": 34, "symmetry": "A2", "relative_intensity": null, "raman_active": true, "kinetic_energy": "Cd 65%, Se 35%"}, {"frequency_cm-1": 41, "symmetry": "A1 (∥ c)", "relative_intensity": 0, "raman_active": true, "kinetic_energy": "Cd 49%, Se 45%"}, {"frequency_cm-1": 52, "symmetry": "A2", "relative_intensity": null, "raman_active": true, "kinetic_energy": "Se 77%, Mg 23%"}, {"frequency_cm-1": 59, "symmetry": "B1 (∥ a)", "relative_intensity": 1, "raman_active": true, "kinetic_energy": "Se 55%, Cd 29%, Mg 16%"}, {"frequency_cm-1": 62, "symmetry": "B2 (∥ b)", "relative_intensity": 0, "raman_active": true, "kinetic_energy": "Cd 53%, Se 40%"}, {"frequency_cm-1": 80, "symmetry": "A1 (∥ c)", "relative_intensity": 3, "raman_active": true, "kinetic_energy": "Se 53%, Cd 30%, Mg 17%"}, {"frequency_cm-1": 130, "symmetry": "B2 (∥ b)", "relative_intensity": 6, "raman_active": true, "kinetic_energy": "Se 59%, Cd 35%"}, {"frequency_cm-1": 156, "symmetry": "B2 (∥ b)", "relative_intensity": 4, "raman_active": true, "kinetic_energy": "Se 69%, Cd 25%", "motion": "stretches Cd–Se"}, {"frequency_cm-1": 158, "symmetry": "A1 (∥ c)", "relative_intensity": 17, "raman_active": true, "kinetic_energy": "Se 50%, Cd 47%", "motion": "stretches Cd–Se"}, {"frequency_cm-1": 169, "symmetry": "A1 (∥ c)", "relative_intensity": 0, "raman_active": true, "kinetic_energy": "Se 86%", "motion": "stretches Cd–Se"}, {"frequency_cm-1": 171, "symmetry": "A2", "relative_intensity": null, "raman_active": true, "kinetic_energy": "Se 65%, Cd 35%", "motion": "stretches Cd–Se"}, {"frequency_cm-1": 174, "symmetry": "B1 (∥ a)", "relative_intensity": 50, "raman_active": true, "kinetic_energy": "Se 67%, Cd 32%", "motion": "stretches Cd–Se"}, {"frequency_cm-1": 176, "symmetry": "B2 (∥ b)", "relative_intensity": 35, "raman_active": true, "kinetic_energy": "Se 71%, Cd 28%", "motion": "stretches Cd–Se"}, {"frequency_cm-1": 181, "symmetry": "A1 (∥ c)", "relative_intensity": 34, "raman_active": true, "kinetic_energy": "Se 76%, Cd 22%", "motion": "stretches Cd–Se"}, {"frequency_cm-1": 184, "symmetry": "B2 (∥ b)", "relative_intensity": 4, "raman_active": true, "kinetic_energy": "Se 81%, Cd 19%", "motion": "stretches Cd–Se"}, {"frequency_cm-1": 277, "symmetry": "A1 (∥ c)", "relative_intensity": 54, "raman_active": true, "kinetic_energy": "Mg 75%, Se 25%", "motion": "stretches Mg–Se"}, {"frequency_cm-1": 279, "symmetry": "A1 (∥ c)", "relative_intensity": 59, "raman_active": true, "kinetic_energy": "Mg 89%", "motion": "stretches Mg–Se"}, {"frequency_cm-1": 281, "symmetry": "B1 (∥ a)", "relative_intensity": 100, "raman_active": true, "kinetic_energy": "Mg 76%, Se 24%", "motion": "stretches Mg–Se"}, {"frequency_cm-1": 281, "symmetry": "A2", "relative_intensity": null, "raman_active": true, "kinetic_energy": "Mg 77%, Se 23%", "motion": "stretches Mg–Se"}, {"frequency_cm-1": 285, "symmetry": "B2 (∥ b)", "relative_intensity": 22, "raman_active": true, "kinetic_energy": "Mg 86%", "motion": "stretches Mg–Se"}, {"frequency_cm-1": 292, "symmetry": "B2 (∥ b)", "relative_intensity": 91, "raman_active": true, "kinetic_energy": "Mg 87%", "motion": "stretches Mg–Se"}]}, "ground_state": {"method": "r²SCAN+rVV10", "program": "dft", "energy_above_hull_meV_per_atom": 12, "magnetic_order": "none"}, "notes_on_the_results": {"notes": ["The second strongest line, at 292 cm⁻¹, is 91% as strong as the strongest, so a small error could make them change places.", "The Born charges, as means over directions and each element's atoms, are 1.93 for Mg, 2.13 for Cd and −2.03 for Se."]}, "run_times": {"this_property": ["r²SCAN+rVV10 finite-difference Γ-point phonons with their ground state (8 atoms, 72 k-points): 50 s on 16 vCPUs (AMD EPYC).", "r²SCAN DFPT permittivity and Born charges with their ground state (8 atoms, 72 k-points, 200-point k-mesh for the density and further k-points of its own for the field's response): 36 s on 16 vCPUs (AMD EPYC).", "Together these used 23 vCPU-minutes."]}}